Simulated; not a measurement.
{"formula": "NaSr3TaO6", "space_group": "R-3c", "property": "Seebeck coefficient against doping and temperature", "of": {"carriers": "electrons"}, "method": {"name": "Boltzmann equation at a constant relaxation time, on HSE06's bands with spin–orbit coupling, as our own script fitted them to its levels and r²SCAN's", "program": "The DFT code and BoltzTraP2 26.3.1", "known_error": "In our only tests with gaps over 1 eV in r²SCAN, on three oxides and TiCoSb, whose gaps reach 2.2 eV, it fell short of all 14 measured coefficients, typically by a third."}, "notes": ["BoltzTraP2 interpolated the bands from 95 k-points that symmetry leaves distinct, and misses further points near the edges by about 3 meV.", "Each mass is that of one parabolic band with as many electrons and the same conductivity or Seebeck coefficient.", "The values without an axis are for grains of all orientations side by side.", "While one sign of carrier conducts, the coefficient depends on how the relaxation time changes with energy, and not on its length. The second set of values has scattering in proportion to the density of states, which in doped crystals missed measurements by more, nearly always falling short, and sometimes had the wrong sign.", "The highest power factor is sought among the dopings of 10¹⁷ to 10²¹ per cm³ that give the coefficient the carriers' own sign, and leave the Fermi level within 0.5 eV of the gap.", "Doping only moves the Fermi level in the static crystal's bands, which is crude at 10²¹ per cm³. Phonon drag and polarons are left out, and whether the crystal can be so doped or so heated isn't calculated.", "The remaining notes are on the crystal's structure and ground state.", "In a wide-gap oxide of Ti, V, Nb, Ta, Mo or W, the gap in r²SCAN is typically 0 to 15% below the measured edge of absorption, by our tests."], "values": {"net_doping_per_cm3": [1e+18, 1e+19, 1e+20, 1e+21], "seebeck_coefficient_microvolt_per_K": {"300 K": [-630, -432, -240, -84], "600 K": [-712, -514, -317, -128], "900 K": [-747, -549, -350, -154]}, "seebeck_coefficient_with_scattering_by_density_of_states_microvolt_per_K": {"300 K": [-566, -369, -179, -33], "600 K": [-658, -460, -264, -90], "900 K": [-709, -510, -313, -126]}, "seebeck_coefficient_by_axis_microvolt_per_K": {"a": {"300 K": [-625, -427, -234, -70], "600 K": [-701, -502, -305, -116], "900 K": [-737, -539, -341, -144]}, "c": {"300 K": [-636, -438, -247, -98], "600 K": [-724, -526, -329, -140], "900 K": [-757, -559, -360, -162]}}, "conductivity_over_relaxation_time_1e18_per_ohm_m_s": {"300 K": [0.023, 0.23, 2.2, 18], "600 K": [0.017, 0.17, 1.7, 14], "900 K": [0.013, 0.13, 1.3, 11]}, "conductivity_over_relaxation_time_by_axis_1e18_per_ohm_m_s": {"a": {"300 K": [0.02, 0.2, 1.9, 14], "600 K": [0.014, 0.14, 1.3, 10], "900 K": [0.01, 0.1, 0.98, 8.1]}, "c": {"300 K": [0.03, 0.3, 2.9, 25], "600 K": [0.025, 0.25, 2.4, 21], "900 K": [0.02, 0.2, 2.0, 17]}}, "fermi_level_above_the_conduction_band_bottom_eV": {"300 K": [-0.12, -0.06, 0.0, 0.1], "600 K": [-0.31, -0.19, -0.07, 0.08], "900 K": [-0.52, -0.35, -0.17, 0.04]}, "conductivity_mass_in_electron_masses": {"300 K": [1.2, 1.2, 1.3, 1.6], "600 K": [1.6, 1.6, 1.7, 2.0], "900 K": [2.1, 2.1, 2.2, 2.5]}, "seebeck_mass_in_electron_masses": {"300 K": [2.9, 2.9, 2.9, 2.9], "600 K": [2.7, 2.7, 2.7, 2.4], "900 K": [2.4, 2.4, 2.4, 2.1]}, "highest_power_factor_over_relaxation_time_1e10_W_per_m_K2_s": {"300 K": 16, "600 K": 26, "900 K": 28}, "doping_at_that_power_factor_per_cm3": {"300 K": 3e+20, "600 K": 5e+20, "900 K": 6e+20}, "seebeck_coefficient_at_that_power_factor_microvolt_per_K": {"300 K": -148, "600 K": -180, "900 K": -193}, "gap_of_these_bands_eV": 5.46}, "structure": {"cell": {"a": 9.789, "c": 11.582}, "sites": [["Na", "6a", 0, 0, 0.25], ["Sr", "18e", 0.3509, 0, 0.25], ["Ta", "6b", 0, 0, 0], ["O", "36f", 0.0257, 0.1789, 0.4006]], "relaxed_in": "r²SCAN", "starting_structure": "a calculated one from the Materials Project"}, "ground_state": {"method": "r²SCAN", "program": "dft", "energy_above_hull_meV_per_atom": 0, "magnetic_order": "none"}, "notes_on_the_results": {"notes": ["The bands are r²SCAN's, corrected by a fit to HSE06's own levels at 36 k-points. Near the edges the fit misses a point that is left out of it by about 3 meV, on average.", "The bands have a gap of 5.46 eV, against a gap of 4.38 eV in r²SCAN with spin–orbit coupling.", "Within 0.3 eV of their bottom, the conduction bands have minima at the zone-boundary point k = (0.5, 0.5, 0) (3 valleys), at Γ (one valley) and at Γ (one valley, 0.20 eV higher). Here k is in the reciprocal axes of the conventional cell. Valleys with a barrier of under 15 meV between them count as one."]}, "run_times": {"this_property": ["r²SCAN+SOC single point with band energies, 5 runs (22 atoms, 32 k-points): from 14 s (bands at 6 k-points) to 48 s (bands at 50 k-points) on 16 vCPUs (AMD EPYC), summing to 2.4 min.", "Gaussian-process model of a hybrid's correction to the bands, 3 runs: 2 s each on 4 vCPUs (Intel Xeon), summing to 6 s.", "HSE06+SOC single point with band energies, 5 runs (22 atoms, 3×3×3 k-mesh, bands at 6 k-points, light settings): 1.8 to 2.0 min each on 32 vCPUs (AMD EPYC), summing to 9.6 min.", "BoltzTraP2, band interpolation and Boltzmann transport (22 atoms, 23 bands, 95 irreducible k-points): 8 s on 4 vCPUs (AMD EPYC).", "BoltzTraP2, band interpolation and search for valleys (22 atoms, 23 bands, 95 irreducible k-points): 3 s on 4 vCPUs (AMD EPYC).", "Together these used 5.8 vCPU-hours."]}}